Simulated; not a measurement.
{"formula": "Mn5VCl12", "space_group": "C2/m", "property": "band gap", "method": {"name": "HSE06, without phonons or spin–orbit coupling", "program": "dft", "known_error": "In our tests on 44 magnetic insulators of 3d metals, HSE06 missed the measured gap, mostly an edge of absorption, by 0.7 eV on average, and was usually too wide."}, "notes": ["Whether the gap is direct is left open, since the calculated cell is nearly 3 copies of a smaller one, whose bands it folds together.", "Excitations within a partly filled d shell can absorb light far below this gap.", "The remaining notes are on the crystal's structure and ground state.", "r²SCAN+U+rVV10 can choose the wrong magnetic order, or give one to a crystal that really has none."], "caution": "The crystal's structure or ground state is in some doubt; see the notes after the results.", "values": {"band_gap_eV": 3.6, "gap_type": null, "least_direct_gap_eV": null, "sizes_of_the_largest_moments_within_atomic_spheres_μB": {"Mn": 4.5, "V": 2.5}}, "structure": {"cell": {"a": 6.357, "b": 11.011, "c": 11.826, "beta": 100.32}, "sites": [["Mn", "2a", 0, 0, 0], ["Mn", "4g", 0, 0.3333, 0], ["Mn", "4h", 0, 0.1667, 0.5], ["V", "2d", 0, 0.5, 0.5], ["Cl", "4i", 0.2113, 0, 0.619], ["Cl", "4i", 0.3733, 0, 0.1202], ["Cl", "8j", 0.2038, 0.3358, 0.619], ["Cl", "8j", 0.1265, 0.1667, 0.8795]], "relaxed_in": "r²SCAN+U+rVV10 (U = 1.7 eV on Mn and 1 eV on V)", "starting_structure": "a guess, made by putting other elements into another crystal's structure, and relaxing or resizing it with learned potentials"}, "ground_state": {"method": "r²SCAN+U+rVV10", "program": "dft", "energy_above_hull_meV_per_atom": 0, "band_gap_eV": 2.85, "magnetic_order": "ferrimagnetic", "kind_of_order_is_decided_in_this_method": false}, "notes_on_the_results": {"notes": ["The remaining notes are on the crystal's structure and ground state.", "The magnetic order is undecided, since the lowest states are too close to rank with confidence."]}, "run_times": {"this_property": ["HSE06 single point with band energies (18 atoms, 24 k-points, bands at 6 k-points, spin-polarised): 64 s on 16 vCPUs (Intel Xeon)."]}}